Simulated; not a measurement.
{"formula": "CaLaCuSe3", "space_group": "Cmcm", "property": "dielectric response", "method": {"name": "r²SCAN perturbation theory for the field, and r²SCAN+rVV10 finite displacements for the vibrations, at 0 K", "program": "dft", "known_error": "In our tests against measurements, in r²SCAN, electronic permittivities over 5, in transition metals' compounds, were typically 16% too high (12 crystals), and static ones under 20 in those compounds were 13% off (10, mostly measured at room temperature)."}, "notes": ["In our tests on crystals that have gaps under 1.5 eV and no Pb or Bi, the electronic permittivity was up to 40% off.", "Our six compounds of Cu had electronic permittivities 15 to 38% too high.", "The indices and the reflectance, at normal incidence, hold well below the gap and above the vibrations, and the polarisability is by Clausius and Mossotti's relation. A single permittivity is a mean over directions, and the single index and the reflectance follow from the mean electronic permittivity. The principal indices are listed lowest first, and the birefringence is their spread.", "Tensors have x along a and y in the plane of a and b, and a Born tensor is that of the atom at its site's listed position, with a row for each direction of the field. An element's sites are numbered in the structure's order.", "The listed frequencies are harmonic, at Γ and transverse, with each degenerate set given once. Stability away from Γ wasn't calculated.", "The remaining notes are on the crystal's structure and ground state.", "r²SCAN+rVV10 puts Cu's and Ag's filled d levels too high, so such a compound's gap is typically 0.6 to 1.1 eV too narrow, and can close."], "structure": {"cell": {"a": 4.082, "b": 13.043, "c": 11.192}, "sites": [["Ca", "4c", 0, 0.2453, 0.25], ["La", "4a", 0, 0, 0], ["Cu", "4c", 0, 0.5266, 0.25], ["Se", "4c", 0, 0.9143, 0.25], ["Se", "8f", 0, 0.3516, 0.5847]], "relaxed_in": "r²SCAN+rVV10", "starting_structure": "a calculated one from the Alexandria database"}, "values": {"static_permittivity": 15.2, "electronic_permittivity": 7.01, "ionic_permittivity": 8.21, "refractive_index": 2.65, "principal_refractive_indices": [2.557, 2.692, 2.695], "birefringence": 0.138, "reflectance_below_the_gap": 0.204, "electronic_polarisability_Å3_per_formula_unit": 23.7, "static_permittivity_tensor": [[15.0, 0, 0], [0, 13.6, 0], [0, 0, 17.0]], "electronic_permittivity_tensor": [[7.24, 0, 0], [0, 6.54, 0], [0, 0, 7.26]], "born_charges_e": [{"site": "Ca", "mean": 2.8, "tensor": [[2.91, 0, 0], [0, 3.19, 0], [0, 0, 2.31]]}, {"site": "La", "mean": 3.91, "tensor": [[4.29, 0, 0], [0, 2.66, 0.41], [0, 0.76, 4.78]]}, {"site": "Cu", "mean": 0.39, "tensor": [[0.55, 0, 0], [0, 0.5, 0], [0, 0, 0.12]]}, {"site": "Se1", "mean": -2.42, "tensor": [[-2.25, 0, 0], [0, -2.09, 0], [0, 0, -2.9]]}, {"site": "Se2", "mean": -2.34, "tensor": [[-2.74, 0, 0], [0, -2.13, 0.37], [0, 0.65, -2.16]]}], "infrared_active_frequencies_cm-1": [50, 76, 86, 87, 121, 124, 135, 141, 148, 151, 163, 165, 165, 182, 190, 197], "permittivity_that_each_adds": [0.08, 0.06, 0.53, 0.81, 0.23, 0.03, 0.44, 0.0, 0.31, 1.89, 0.02, 2.31, 1.33, 0.03, 0.01, 0.14], "other_optical_frequencies_cm-1": [58, 63, 71, 71, 108, 114, 133, 133, 140, 140, 154, 164, 166, 175, 182, 188, 192], "highest_polar_longitudinal_frequency_cm-1": 233}, "ground_state": {"method": "r²SCAN+rVV10", "program": "dft", "energy_above_hull_meV_per_atom": 53, "magnetic_order": "none"}, "notes_on_the_results": {"notes": ["Of the 8.21 that the ions add to the mean permittivity, 2.31 comes from the vibration at 165 cm⁻¹ (kinetic energy 56% Ca and 34% Se), 1.89 from that at 151 cm⁻¹ (50% Se, 30% La and 18% Cu) and 1.33 from that at 165 cm⁻¹ (53% Se, 28% Ca and 14% Cu). The lowest vibration that adds 0.1 or more is at 86 cm⁻¹ (36% Cu, 35% Se and 27% La), and adds 0.53. The polar vibrations' mean frequency, weighted by what each adds and taken over inverse squares, is 132 cm⁻¹. That leaves out those under 76 cm⁻¹, which together add only 0.08.", "The lowest optical vibration's kinetic energy is 54% La, 36% Se and 10% Ca, and the highest one's 55% Se and 44% La.", "The structure's symmetry forbids piezoelectricity."]}, "run_times": {"this_property": ["r²SCAN+rVV10 finite-difference Γ-point phonons with their ground state (12 atoms, 81 k-points): 49 s on 16 vCPUs (AMD EPYC).", "r²SCAN DFPT permittivity and Born charges with their ground state (12 atoms, 81 k-points, further k-points of its own for the field's response): 53 s on 16 vCPUs (AMD EPYC).", "Together these used 27 vCPU-minutes."]}}